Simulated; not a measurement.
{"formula": "Ba2PbCeO6", "space_group": "R-3", "property": "band gap", "method": {"name": "HSE06, without phonons or spin–orbit coupling, but for the values that name the coupling", "program": "dft", "known_error": "In our three tests on gaps that end in an empty f level, HSE06 without spin–orbit coupling lay 0 to 1.1 eV above the measured optical gap."}, "notes": ["The change that spin–orbit coupling makes to the gap is from HSE06 made self-consistent with it.", "Coordinates of k are in the reciprocal axes of the conventional cell."], "caution": "The crystal's structure or ground state is in some doubt; see the notes after the results.", "values": {"band_gap_eV": 3.69, "gap_type": "direct", "valence_top_at": "zone-boundary point k = (0, 0, 1.5)", "conduction_bottom_at": "zone-boundary point k = (0, 0, 1.5)", "least_direct_gap_eV": 3.69, "band_gap_with_spin_orbit_eV": 3.57, "least_direct_gap_with_spin_orbit_eV": 3.57}, "structure": {"cell": {"a": 6.175, "c": 14.948}, "sites": [["Ba", "6c", 0, 0, 0.249], ["Pb", "3a", 0, 0, 0], ["Ce", "3b", 0, 0, 0.5], ["O", "18f", 0.0046, 0.447, 0.7496]], "relaxed_in": "r²SCAN", "starting_structure": "a calculated one from the Materials Project"}, "ground_state": {"method": "r²SCAN", "program": "dft", "energy_above_hull_meV_per_atom": 0, "band_gap_eV": 2.5, "band_gap_with_spin_orbit_eV": 2.34, "magnetic_order": "none"}, "notes_on_the_results": {"notes": ["The remaining notes are on the crystal's structure and ground state.", "Learned potentials relaxed some other structures of this formula and put them higher, and DFT didn't calculate them, so one may still be lower."]}, "run_times": {"this_property": ["HSE06 single point with band energies, 2 runs (10 atoms): 20 s (3×3×3 k-mesh, bands at 1 k-point) and 40 s (4×4×4 k-mesh, bands at 2 k-points) on 16 vCPUs (AMD EPYC).", "HSE06+SOC single point with band energies (10 atoms, 3×3×3 k-mesh, bands at 1 k-point): 67 s on 16 vCPUs (AMD EPYC).", "Together these used 34 vCPU-minutes."]}}